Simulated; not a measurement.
{"formula": "IrPtZn4Ge2", "space_group": "P-6m2", "property": "Mössbauer parameters", "of": {"nucleus": "193Ir"}, "method": {"name": "r²SCAN", "program": "dft", "known_error": "These runs use's own PAW data, which differ from the ground state's."}, "notes": ["Spin–orbit coupling is left out, which can move the gradients at and beside Ir and Pt. In our tests it moved some heavy elements' by next to nothing, and Bi's in Bi₂Se₃ by over half."], "structure": {"cell": {"a": 4.217, "c": 8.105}, "sites": [["Ir", "1a", 0, 0, 0], ["Pt", "1d", "1/3", "2/3", 0.5], ["Zn", "2g", 0, 0, 0.3208], ["Zn", "2h", "1/3", "2/3", 0.172], ["Ge", "1e", "2/3", "1/3", 0], ["Ge", "1f", "2/3", "1/3", 0.5]], "relaxed_in": "r²SCAN", "starting_structure": "a calculated one from the Open Quantum Materials Database"}, "values": {"sites": {"Ir": {"isomer_shift_mm_per_s": -0.02, "quadrupole_splitting_mm_per_s": 0.34, "Vzz_1e21_V_per_m2": 2.23, "asymmetry": 0, "Vzz_axis": "along c (towards a neighbouring Zn)"}}}, "ground_state": {"method": "r²SCAN", "program": "dft", "energy_above_hull_meV_per_atom": 54, "magnetic_order": "none"}, "notes_on_the_results": {"notes": ["The parameters are for atoms at rest. Velocities are for the γ ray of 73 keV. The splitting has the sign of eQVzz, for the ground level's tabulated quadrupole moment Q of +751 mb (Stone, IAEA, INDC(NDS)-0833, 2021).", "At Ir, a coarser mesh of k-points changes the quadrupole splitting by 0.02 mm/s.", "By Löwdin's projections in the DFT code, Ir's d orbitals hold 8.38 electrons, and dxy + dx²−y² − (dxz + dyz)/2 − dz² is −0.03, with z along the axis of Vzz. These counts move charge from anions to cations, so they compare only between sites with like neighbours, and to about 0.03 electron. A positive imbalance makes Vzz more positive, but uneven p orbitals, which aren't counted, often outweigh it.", "The isomer shift is against Ir metal, from the density at the nucleus by a straight line that is fitted to the measured shifts of 7 sites. So few sites make the known error itself unsure, and five of them are complex ions, which we calculated in salts of our own choice."]}, "run_times": {"this_property": ["r²SCAN single point with electric field gradients (8 atoms, 3,610 k-points): 1.7 min on 4 vCPUs (Intel Xeon).", "r²SCAN single point with electric field gradients on a coarser k-mesh as a check (8 atoms, 1,800 k-points): 56 s on 4 vCPUs (Intel Xeon).", "r²SCAN single point (8 atoms, 864 k-points): 38 s on 4 vCPUs (Intel Xeon).", "Together these used 13 vCPU-minutes."]}}